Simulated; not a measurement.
{"formula": "LaSc4S6", "space_group": "Cmcm", "property": "relaxed structure and formation energy", "method": {"name": "r²SCAN", "program": "dft", "known_error": "On compounds other than oxides and halides in our tests, it missed measured formation enthalpies by 0.06 eV per atom and volumes by 1.6% on average. Its competing phases and elements may have used any of our builds. Put on one zero, their energies agreed within 0.13 meV per atom in nine of ten, but about one magnetic run in fifty ended in another state."}, "notes": ["A learned potential took the relaxation's first steps, and DFT finished it. No distortion of lower symmetry was looked for, except any that an order of spins or orbitals brings, so the crystal may be unstable against one.", "The hull is built from a list of measured and predicted phases of these elements, in the same method. Most of those were relaxed by a learned potential and then loosely by DFT, which in a few left the potential's cell as it was.", "In our tests the cohesive energies of 22 transition metals missed by 0.4 eV per atom on average, and a compound carries its elements' errors in proportion.", "The states at the Fermi level are averaged over about 0.1 eV.", "A label such as Sc1 counts that element's sites, in the structure's order.", "The formation energy is relative to double hcp La, hcp Sc (ferromagnetic in r²SCAN, unlike the real metal; the moments lower that metal by about 40 meV per Sc atom) and orthorhombic S₈.", "Our list of phases has no other structure of this formula, so none was compared."], "values": {"formation_energy_eV_per_atom": -2.249, "energy_above_hull_meV_per_atom": 15, "cohesive_energy_eV_per_atom": 5.68, "band_gap_eV": 0.0, "states_at_fermi_level_per_eV_per_atom": 0.36, "unenhanced_sommerfeld_coefficient_mJ_per_K2_per_mol_of_atoms": 0.85, "density_g_per_cm3": 3.88, "volume_Å3_per_atom": 19.87, "magnetic_order": "none", "dimensions_of_bonding": 3, "is_polar": false, "nearest_neighbours_Å": {"Sc–S": 2.58, "La–S": 2.85}, "neighbours": {"La": "8 S (2 at 2.85, 4 at 2.92 and 2 at 3.41 Å) [1 more S at 3.96 Å]", "Sc1 and Sc2": "6 S at 2.58 to 2.66 Å [ScS₆ octahedron, angles 87 to 94°]", "S1": "6 Sc (2 at 2.62 and 4 at 2.66 Å)", "S2": "2 Sc at 2.58 Å (139° apart) and 2 La at 2.85 Å", "S3": "5 Sc (2 at 2.60, 2 at 2.61 and 1 at 2.64 Å) and 1 La at 3.41 Å", "S4": "3 Sc (1 at 2.58 and 2 at 2.60 Å) and 2 La at 2.92 Å"}, "shortest_distances_of_other_pairs_Å": {"Sc–Sc": 3.58, "La–La": 3.76, "La–Sc": 3.9}, "lowest_mixture_of_other_formulas": [{"formula": "Sc5S6", "space_group": "C2/m", "share_of_atoms": 0.8, "formation_energy_eV_per_atom": -2.213, "structure_is_from": "Alexandria"}, {"formula": "LaS", "space_group": "Fm-3m", "share_of_atoms": 0.109, "formation_energy_eV_per_atom": -2.435, "structure_is_from": "the Materials Project"}, {"formula": "La2S3", "space_group": "Pnma", "share_of_atoms": 0.091, "formation_energy_eV_per_atom": -2.517, "structure_is_from": "the Materials Project"}], "energy_above_that_mixture_meV_per_atom": 15}, "structure": {"cell": {"a": 3.759, "b": 12.199, "c": 19.07}, "sites": [["La", "4c", 0, 0.1561, 0.25], ["Sc", "8f", 0, 0.0947, 0.6232], ["Sc", "8f", 0, 0.3589, 0.5393], ["S", "4a", 0, 0, 0], ["S", "4c", 0, 0.8313, 0.25], ["S", "8f", 0, 0.2683, 0.0863], ["S", "8f", 0, 0.4586, 0.6586]], "relaxed_in": "r²SCAN", "before_relaxation": {"source": "a calculated one from the Alexandria database", "space_group": "Cmcm", "cell": {"a": 3.764, "b": 12.212, "c": 19.068}, "sites": [["La", "4c", 0, 0.1562, 0.25], ["Sc", "8f", 0, 0.0946, 0.623], ["Sc", "8f", 0, 0.3594, 0.5389], ["S", "4a", 0, 0, 0], ["S", "4c", 0, 0.8304, 0.25], ["S", "8f", 0, 0.2676, 0.0871], ["S", "8f", 0, 0.4586, 0.6591]]}}, "notes_on_the_results": {"notes": ["Through its 8 S, La shares faces with 2 La, edges with 10 Sc, and corners with 6 Sc. Through its 6 S, Sc1 shares edges with 3 La and 7 Sc, and corners with 2 La and 4 Sc (Sc–S–Sc 139 to 180°). Through its 6 S, Sc2 shares edges with 2 La and 10 Sc, and corners with 1 La and 4 Sc (Sc–S–Sc 175 to 180°).", "The relaxed crystal is itself among the listed phases, one from Alexandria.", "No lower state came from starting with parallel or opposed spins."]}, "run_times": {"relaxation_and_ground_state": ["The learned potential PET-MAD, first guess at the structure, which DFT may not use (22 atoms): 13 s on 4 vCPUs (Intel Xeon).", "r²SCAN single point, 10 runs (22 atoms): from 18 s (24 k-points, spin-polarised) to 51 s (80 k-points, spin-polarised, light settings) on 4 vCPUs, summing to 5.3 min.", "r²SCAN single point, 3 runs (spin-polarised, light settings): from 8 s (22 atoms, 80 k-points) to 18 s (44 atoms, 48 k-points) on 16 vCPUs (AMD EPYC), summing to 39 s.", "r²SCAN relaxation (22 atoms, 80 k-points, 6 steps): 44 s on 4 vCPUs (AMD EPYC 9R45).", "r²SCAN single point with band energies (22 atoms, 96 k-points, bands at 126 k-points): 30 s on 16 vCPUs (AMD EPYC).", "Together these used 43 vCPU-minutes."]}}